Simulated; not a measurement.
{"formula": "C15H22AlNO", "space_group": "P-1", "property": "refractive index and optical absorption", "method": {"name": "r²SCAN+rVV10 by independent particles, moved to HSE06's gap, without excitons, local fields, phonons or spin–orbit coupling", "program": "dft", "known_error": "In our tests on three crystals of molecules or rare-gas atoms the refractive index was 6 to 9% too high, partly because their relaxed cells are denser than the measured ones."}, "notes": ["Local fields, which are strong in a molecule or a molecular ion, would lower the index most along its bonds, and can halve the birefringence, though they hardly changed a carbonate's.", "The onsets rest on HSE06's gap, which is too narrow in such crystals, and leave out excitons, which lower a real edge and so take back much of that error, or reverse it. In our two tests, that gap lay 0.3 and 0.4 eV above the measured edge of absorption.", "Coordinates of k are in the reciprocal axes of the conventional cell.", "The remaining notes are on the crystal's structure and ground state.", "In a crystal of molecules, the gap in r²SCAN+rVV10 was typically 35 to 45% narrower than by G₀W₀ in our tests."], "structure": {"cell": {"a": 7.658, "b": 7.877, "c": 12.502, "alpha": 71.16, "beta": 86.02, "gamma": 82.74}, "sites": [["N", "2i", 0.2462, 0.4795, 0.4999], ["H", "2i", -0.0241, 0.7443, 0.8422], ["H", "2i", 0.0582, 0.0185, 0.2016], ["H", "2i", 0.0348, 0.2089, 0.5589], ["H", "2i", 0.0665, 0.8714, 0.7118], ["H", "2i", 0.0671, 0.3987, 0.9318], ["H", "2i", 0.1125, 0.1312, 0.4436], ["H", "2i", 0.0991, 0.2712, 0.7333], ["H", "2i", 0.1599, 0.3662, 0.2728], ["H", "2i", 0.1813, 0.5501, 0.7413], ["H", "2i", 0.21, 0.1051, 0.0374], ["H", "2i", 0.2338, 0.789, 0.5637], ["H", "2i", 0.255, 0.1178, 0.5524], ["H", "2i", 0.2697, 0.4598, 0.9616], ["H", "2i", 0.3286, 0.2331, 0.7029], ["H", "2i", 0.3445, 0.8501, 0.2894], ["H", "2i", 0.3987, 0.4547, 0.7789], ["H", "2i", 0.4207, 0.1647, 0.9749], ["H", "2i", 0.4128, 0.8633, 0.4701], ["H", "2i", 0.4394, 0.6579, 0.5845], ["H", "2i", 0.4095, 0.1196, 0.1773], ["H", "2i", 0.4784, 0.8518, 0.7124], ["H", "2i", 0.5265, 0.6693, 0.8352], ["Al", "2i", 0.2554, 0.8722, 0.876], ["C", "2i", 0.0396, 0.8667, 0.7999], ["C", "2i", 0.1465, 0.2001, 0.5009], ["C", "2i", 0.1978, 0.4483, 0.3201], ["C", "2i", 0.1977, 0.3842, 0.4376], ["C", "2i", 0.21, 0.3816, 0.9188], ["C", "2i", 0.2309, 0.2647, 0.7631], ["C", "2i", 0.2502, 0.6196, 0.2636], ["C", "2i", 0.2504, 0.6926, 0.144], ["C", "2i", 0.2497, 0.759, 0.041], ["C", "2i", 0.2604, 0.4309, 0.7928], ["C", "2i", 0.2789, 0.1843, 0.9626], ["C", "2i", 0.2986, 0.6426, 0.4466], ["C", "2i", 0.3026, 0.7173, 0.3295], ["C", "2i", 0.3502, 0.7444, 0.5198], ["C", "2i", 0.4836, 0.8145, 0.8047], ["O", "2i", 0.2469, 0.1159, 0.8705]], "relaxed_in": "r²SCAN+rVV10", "starting_structure": "a measured one from the Crystallography Open Database"}, "values": {"refractive_index_at_long_wavelengths": 1.7, "electronic_permittivity": 2.89, "refractive_index_at_589_nm": 1.74, "refractive_index_at_589_nm_by_polarisation": {"at 28° from a": 1.56, "at 21° from b": 1.72, "nearly perpendicular to the ab plane": 1.93}, "birefringence_at_long_wavelengths": 0.309, "birefringence_at_589_nm": 0.364, "abbe_number": 22, "onset_of_direct_absorption_at_1_per_μm_eV": 4.11, "onset_above_band_gap_eV": 0.03, "onset_of_direct_absorption_at_10_per_μm_eV": 4.17, "direct_absorption_at_589_nm_per_μm": 0, "efficiency_of_an_ideal_solar_cell_0.5_μm_thick_by_direct_absorption_percent": 0.0}, "ground_state": {"method": "r²SCAN+rVV10", "program": "dft", "energy_above_hull_meV_per_atom": 244, "magnetic_order": "none"}, "notes_on_the_results": {"notes": ["Every transition is moved up by 0.86 eV, which makes the least direct gap 4.11 eV, as in HSE06. The band gap in HSE06 is 4.08 eV, and without phonons nothing is absorbed between the two.", "The transition across r²SCAN+rVV10's least direct gap, at the zone-boundary point k = (0, 0, 0.5), is forbidden or nearly so: its Kane energy 2|p|²/m is under 0.01 eV. The first transition at that point whose mean Kane energy is 1 eV or more lies 0.53 eV higher. But absorption is strong just above that gap, so the transition across the least direct gap doesn't describe the edge.", "Some polarisation reaches 1 per μm at 4.11 eV, and at 4.55 eV all of them do, a spread of 0.45 eV. The first polarisation lies nearly perpendicular to the ab plane and the last at 23° from a, 88° apart.", "Up to 11 eV, the mean ε₂, smoothed by 0.1 eV, has 5 peaks, of which the lowest in energy and the most prominent are 2.6 at 4.7 eV, 1.5 at 6.1 eV, 2.3 at 7.2 eV and 1.5 at 7.7 eV.", "The remaining notes are on the crystal's structure and ground state.", "Its volume ends 7% smaller than in the measured structure from which it began. The calculation leaves out thermal and zero-point expansion."]}, "run_times": {"this_property": ["HSE06 single point with band energies (80 atoms, 12 k-points, bands at 6 k-points): 48 s on 32 vCPUs (Intel Xeon).", "r²SCAN+rVV10 single point with independent-particle optics (80 atoms, 32 k-points, 8-point k-mesh for the optics, 276 bands, k·p interpolation between the k-points): 57 s on 16 vCPUs (AMD EPYC).", "r²SCAN+rVV10 single point with independent-particle optics (80 atoms, 32 k-points, 1 k-point for the optics, 108 empty bands): 35 s on 16 vCPUs (AMD EPYC).", "Together these used 50 vCPU-minutes."]}}